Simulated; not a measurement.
{"formula": "Mn4Nb2O9", "space_group": "Cc", "property": "altermagnetism and spin splitting", "method": {"name": "r²SCAN+U (U = 1.7 eV on Mn)", "program": "dft", "known_error": "Its classing of a given order agreed with a second analysis for all 137 antiferromagnets in our tests, and r²SCAN overstated the largest splitting by 40% in the one metal that we set against photoemission (Yang et al., arXiv:2405.12575)."}, "notes": ["The remaining notes are on the crystal's structure and ground state.", "In our tests on oxides of divalent Mn or Ni, the gap in r²SCAN with a U was mostly too narrow, by up to 1.8 eV.", "r²SCAN+U can choose the wrong magnetic order, or give one to a crystal that really has none."], "caution": "The crystal's structure or ground state is in some doubt; see the notes after the results.", "values": {"is_altermagnet": true, "largest_spin_moment_within_a_sphere_μB": 4.17, "wave_type": "d", "mean_splitting_in_the_top_1_eV_of_filled_states_eV": 0.019, "mean_splitting_in_the_bottom_1_eV_of_empty_states_eV": 0.021, "largest_splitting_in_those_filled_states_eV": 0.104, "is_clearly_below_other_sorts_of_order": true, "best_other_order_less_best_altermagnet_meV_per_magnetic_atom": 1.3}, "measured": ["Measured on Nb2Mn4O9 (ordered corundum, P-3c1): ordered moment 5 μB (for Mn).", "Measured on Nb2Mn4O9 (P-3c1): ordered moment 5 μB (for Mn, approximate, neutron diffraction)."], "structure": {"cell": {"a": 9.953, "b": 5.321, "c": 13.235, "beta": 92.83}, "sites": [["Mn", "4a", 0, 0.0002, 0], ["Mn", "4a", 0.1691, 0.4868, 0.3365], ["Mn", "4a", 0.201, 0.5073, 0.5764], ["Mn", "4a", 0.3275, 0.0174, 0.67], ["Nb", "4a", 0.0407, 0.0185, 0.7337], ["Nb", "4a", 0.3788, 0.0084, 0.9125], ["O", "4a", 0.0568, 0.3703, 0.4692], ["O", "4a", 0.1252, 0.1445, 0.1174], ["O", "4a", 0.1711, 0.2958, 0.7067], ["O", "4a", 0.2386, 0.1169, 0.3162], ["O", "4a", 0.2967, 0.3154, 0.9425], ["O", "4a", 0.3447, 0.1897, 0.5266], ["O", "4a", 0.3983, 0.3564, 0.1518], ["O", "4a", 0.4667, 0.1923, 0.7771], ["O", "4a", 0.5022, 0.3026, 0.3607]], "relaxed_in": "r²SCAN+U (U = 1.7 eV on Mn)", "starting_structure": "a calculated one from the Materials Project"}, "ground_state": {"method": "r²SCAN+U", "program": "dft", "energy_above_hull_meV_per_atom": 19, "magnetic_order": "antiferromagnetic"}, "notes_on_the_results": {"notes": ["In the calculated order, spins are parallel out to 3.12 Å, and opposed in all of the Mn1–Mn3 pairs at 3.19 Å and in none of the Mn3–Mn4 pairs at 3.21 Å. An element's sites are numbered as they come in the structure. The real crystal's pattern can be another.", "It is an altermagnet, of d-wave type. No translation or inversion takes one spin's atoms to the other's, but a glide reflection does. So the two spins' bands are split, with a sign that changes across two surfaces through Γ. Of the orders that were searched, the best that isn't an altermagnet lies 1.3 meV per Mn higher. That compares the best order of each sort on the structure and k-points of the search's rougher runs, and so leaves out what each gains by relaxing. An order that alternates from cell to cell is no altermagnet. For each of the 5 distinct ways to double the cell, the one that is most like this order was also run, with no atom moved from this order's own relaxed structure. The lowest of those, which alternates across the (100) planes, lies 4 meV per Mn higher. The energy that is given for the best other order counts the lowest of the doubled cells too.", "The splittings leave out spin–orbit coupling, and are between each band and the same band of the other spin at its k-point. A mean splitting is over a mesh of 251 k-points that is skewed to keep off the planes where symmetry allows no splitting. The largest splitting found in the top 1 eV of the filled states is 0.10 eV, between −0.36 and −0.26 eV from the valence top, at the zone-boundary point k = (0.5, 0.5, 0). Bands are paired in order of energy, which understates a splitting where they cross. Here k is in the reciprocal axes of the conventional cell.", "The remaining notes are on the crystal's structure and ground state.", "The crystal lies 19 meV per atom above another structure of this formula, a measured one (COD 2002395) in space group P-3c1."]}, "run_times": {"this_property": ["r²SCAN+U single point with band energies (30 atoms, 120 k-points, bands at 125 k-points, spin-polarised): 6.6 min on 16 vCPUs (Intel Xeon).", "r²SCAN+U single point, 6 runs (spin-polarised): from 62 s to 2.1 min (both of those: 60 atoms, 36 k-points) on 16 vCPUs (Intel Xeon), summing to 9.0 min.", "Together these used 4.2 vCPU-hours."]}}